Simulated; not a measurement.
{"formula": "Eu5Si3H", "space_group": "I422", "property": "Mössbauer parameters", "of": {"nucleus": "151Eu"}, "method": {"name": "r²SCAN", "program": "dft", "known_error": "In our tests its isomer shifts missed 26 measured ones by 1.3 mm/s on average, of a range of 14."}, "notes": ["The parameters are for atoms at rest. Velocities are for the γ ray of 21.54 keV. The coupling is eQVzz, for the ground level's tabulated quadrupole moment Q of +903 mb (Stone, IAEA, INDC(NDS)-0833, 2021). A site's number counts its element's sites in the structure's order.", "The isomer shift is against EuF₃, from the density at the nucleus by a straight line that is fitted to the measured shifts of 26 sites. It spreads the shifts of Eu(II) about half as widely again as they are measured. For Eu(III) it has held only in oxides and a fluoride. Beside Cl and Br, r²SCAN left that ion partly divalent, and its shift 4 mm/s too low. We haven't compared this nucleus's calculated couplings with measured ones.", "Spin–orbit coupling is left out, which can move the gradients at and beside Eu. In our tests it moved some heavy elements' by next to nothing, and Bi's in Bi₂Se₃ by over half.", "The gradients are those of the magnetic state, whose order, uneven filling of the orbitals or slight distortion can give a site a gradient or an asymmetry that the structure's symmetry forbids.", "In a metal, Eu that is really trivalent or of intermediate valence can come out too nearly divalent, with a shift that is several mm/s too low.", "The remaining notes are on the crystal's structure and ground state.", "r²SCAN can make the volume of a compound of divalent Eu 5% too small.", "r²SCAN puts europium's filled 4f states too high, which often closes a gap.", "r²SCAN can choose the wrong magnetic order in a metal."], "caution": "The crystal's structure or ground state is in some doubt; see the notes after the results.", "structure": {"cell": {"a": 7.859, "c": 14.661}, "sites": [["Eu", "4e", 0, 0, 0.2431], ["Eu", "16k", 0.1704, 0.3271, 0.3992], ["Si", "2a", 0, 0, 0], ["Si", "2b", 0, 0, 0.5], ["Si", "8j", 0.1088, 0.6088, 0.25], ["H", "4c", 0, 0.5, 0]], "relaxed_in": "r²SCAN", "starting_structure": "a calculated one from the Materials Project"}, "values": {"sites": {"Eu1": {"isomer_shift_mm_per_s": -6.8, "quadrupole_coupling_mm_per_s": 15.2, "Vzz_1e21_V_per_m2": 12.1, "asymmetry": 0, "Vzz_axis": "along c (towards a neighbouring Si)"}, "Eu2": {"isomer_shift_mm_per_s": -7.3, "quadrupole_coupling_mm_per_s": 9.03, "Vzz_1e21_V_per_m2": 7.19, "asymmetry": 0.41, "Vzz_axis": "at 70° to its shortest bond (to H)"}}, "mean_isomer_shift_mm_per_s": -7.2}, "ground_state": {"method": "r²SCAN", "program": "dft", "energy_above_hull_meV_per_atom": 1, "magnetic_order": "antiferromagnetic", "kind_of_order_is_decided_in_this_method": false}, "notes_on_the_results": {"notes": ["No hyperfine field is given, since in our tests at Eu and Gd its contact part was 3 to 8 times the whole measured field.", "The remaining notes are on the crystal's structure and ground state.", "The crystal's relaxation began in space group I4/mcm with 18 atoms in the primitive cell, and didn't keep that symmetry.", "The magnetic order is undecided, since the lowest states are too close to rank with confidence."]}, "run_times": {"this_property": ["r²SCAN single point with electric field gradients, 2 runs (36 atoms, spin-polarised): 2.5 min (64 k-points) and 2.6 min (128 k-points) on 16 vCPUs (AMD EPYC)."]}}